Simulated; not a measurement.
{"formula": "Y2NiIr3Ga4", "space_group": "P-4m2", "property": "orbital make-up of the electronic states", "method": {"name": "r²SCAN, with Löwdin's projections of the states", "program": "our DFT code", "known_error": "In our tests on 61 crystals, our DFT code and VASP agreed within 0.05 eV on a centre and 1 point on a share nine times in ten, but another choice of orbitals often changes a share by 10 to 60% of itself, and typically moves a centre by 0.1 eV, or by 0.3 for an early metal's d and 0.7 for a metal's p."}, "notes": ["Our DFT code projects the states on free atoms' orbitals, made orthogonal by Löwdin's method, and our own script averages over energy, so counts and shares are approximate.", "A shell's centre is the mean energy of the middle 80% of its filled states, over all its element's atoms, and its marks are the means around their 10% and 90% points. Its count includes its share of the bonds, so a formally empty shell has one too.", "Energies are from the Fermi level, and states are counted down to −12 eV, or −17 for Y 4d, Ga 4s and Ga 4p. A shell may have gaps between its marks, so its centre is a mean and needn't be a level. Weight in a distant band can pull a mark far out, and the centre too.", "Densities of states are of both spins, and are converged to about 5%, except beside narrow peaks and in dips. Those at the Fermi level are averaged over about 0.1 eV, so beside a steep edge they take in its tail.", "The rest of the states lies in shells that aren't named, such as most elements' outer s, or in no orbital, as between the atoms. Most metals' empty p shells aren't projected on, so their neighbours' counts and shares take in part of that weight.", "The d shell of Y is wide enough to take in part of the neighbours' states, so its weight in the filled states and at the Fermi level can be too high.", "These states are calculated without spin–orbit coupling, which would split Ir 5d."], "values": {"filled_shells": {"Y 4d": {"electrons_per_atom": 1.9, "centre_eV": -2.96, "lower_mark_eV": -7.0, "upper_mark_eV": -0.4}, "Ni 3d": {"electrons_per_atom": 8.8, "centre_eV": -1.88, "lower_mark_eV": -3.3, "upper_mark_eV": -1.2}, "Ir 5d": {"electrons_per_atom": 8.1, "centre_eV": -2.83, "lower_mark_eV": -4.8, "upper_mark_eV": -1.3}, "Ga 4s": {"electrons_per_atom": 1.1, "centre_eV": -7.29, "lower_mark_eV": -9.5, "upper_mark_eV": -2.9}, "Ga 4p": {"electrons_per_atom": 2.2, "centre_eV": -3.61, "lower_mark_eV": -7.0, "upper_mark_eV": -0.8}}, "states_at_the_fermi_level_per_eV_per_atom": 0.44, "mean_states_per_eV_per_atom_in_ranges_from_the_fermi_level": {"−1.5 to 0 eV": 0.56, "−0.3 to 0 eV": 0.45, "0 to 0.3 eV": 0.5, "0 to 1.5 eV": 0.54}, "shares_at_the_fermi_level_percent": {"Ir 5d": 29, "Ga 4p": 28, "Y 4d": 23, "Ni 3d": 7, "Ga 4s": 5, "the rest": 8}, "states_at_the_fermi_level_per_eV_per_atom_of_its_element": {"Y 4d": 0.51, "Ni 3d": 0.29, "Ir 5d": 0.42, "Ga 4s": 0.055, "Ga 4p": 0.31}}, "structure": {"cell": {"a": 4.066, "c": 10.558}, "sites": [["Y", "2g", 0, 0.5, 0.2433], ["Ni", "1a", 0, 0, 0], ["Ir", "1b", 0.5, 0.5, 0], ["Ir", "2g", 0, 0.5, 0.6403], ["Ga", "1c", 0.5, 0.5, 0.5], ["Ga", "1d", 0, 0, 0.5], ["Ga", "2g", 0, 0.5, 0.8742]], "relaxed_in": "r²SCAN", "starting_structure": "a calculated one from the Alexandria database"}, "ground_state": {"method": "r²SCAN", "program": "our DFT code", "energy_above_hull_meV_per_atom": 28, "magnetic_order": "none"}, "notes_on_the_results": {"notes": ["Within 1.5 eV of the Fermi level the density of states, per eV and atom and averaged over about 0.1 eV, is highest (1.43) at the lower end of that range. Within 1.5 eV of the Fermi level it is lowest (0.40) at −0.85 eV."]}, "run_times": {"this_property": ["Our DFT code, r²SCAN single point with density of states (10 atoms, 324 k-points, 1,792-point k-mesh for the density of states): 33 s on 16 vCPUs (AMD EPYC)."]}}